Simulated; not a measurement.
{"formula": "GdTlPo2", "space_group": "R-3m", "property": "Bader charges", "method": {"name": "r²SCAN+rVV10, with Bader's analysis of the density", "program": "our DFT code", "known_error": "In our tests on over 100 crystals, our DFT code's and VASP's mean charges of an element differed by 0.01 e in the median, and by about 0.3 e at most, in perchlorates, where our DFT code's match a calculation with all the electrons."}, "notes": ["A Bader charge is not an oxidation state: in a salt it's usually smaller, and in an alloy it also counts how the atoms share the space.", "Our own script averages the atoms' charges, and gives any maximum of the density on a bond between two like atoms of a non-metal or metalloid to those atoms.", "The values leave out spin–orbit coupling.", "The remaining notes are on the crystal's structure and ground state.", "Nearly all the compounds of Po from which the hull is built are copies of like elements' compounds, so a missing competing phase is likelier than usual.", "The ground state's two gaps alone don't show whether spin–orbit coupling has inverted the bands.", "Without spin–orbit coupling, the gap in r²SCAN+rVV10 of a compound of Pb, Bi or Po can be far wider than the real one, as it is in PbTe and Bi₂Te₃.", "With spin–orbit coupling a gap in r²SCAN+rVV10 is usually too narrow, unless the bands are inverted, so it needn't be nearer the real one than the gap without.", "r²SCAN+rVV10 can choose the wrong magnetic order, or give one to a crystal that really has none."], "values": {"mean_charges_e": {"Gd": 1.67, "Tl": 0.43, "Po": -1.05}, "mean_basin_volumes_Å3": {"Gd": 20.0, "Tl": 32.8, "Po": 46.9}}, "structure": {"cell": {"a": 4.54, "c": 24.64}, "sites": [["Gd", "3a", 0, 0, 0], ["Tl", "3b", 0, 0, 0.5], ["Po", "6c", 0, 0, 0.2592]], "relaxed_in": "r²SCAN+rVV10", "starting_structure": "a guess, made by putting other elements into another crystal's structure, with its cell estimated from like compounds, by learned potentials and a fit to DFT's volumes"}, "ground_state": {"method": "r²SCAN+rVV10", "program": "our DFT code", "energy_above_hull_meV_per_atom": 0, "magnetic_order": "antiferromagnetic"}, "run_times": {"this_property": ["Our DFT code, r²SCAN+rVV10 single point with Bader charges (8 atoms, 128 k-points, spin-polarised): 19 s on 16 vCPUs (AMD EPYC)."]}}